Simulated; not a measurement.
{"series": "Hf_Mo in monolayer MoS₂", "what_changes": "the biaxial strain", "about": "These values are gathered from the members' own records, and the series may have further members that aren't given here. A pair of members is compared in the methods that have both. The methods disagree on it if two put it in opposite orders, each by more than any stated margin, and it's otherwise too close to tell if one is within that margin. Signs are counted likewise. A percentage is null where the mean size is within the margin. Agreement between methods doesn't show that they're right.", "quantities": [{"quantity": "the neutral defect's formation energy, with every element from its own phase, in eV", "methods_and_checks": ["Plane-wave DFT, of single defects or pairs in free-standing monolayers, in cells of 72 to 252 sites at Γ, with no spin–orbit coupling. Each charge's lowest shape and spin was searched for, and charged cells are corrected to a lone defect. HSE06, r²SCAN+rVV10 and rev-vdW-DF2 are relaxed on their own lattices. The screened hybrid, whose exact exchange follows the sheet's screening, is a single point on HSE06's structure. X_Y is X on a site of Y, v a vacancy, ad an adatom and i an interstitial. The levels missed their lab check, by about 15% of the gap against 12 that were measured on substrates, and ordered those no better than chance. HSE06's type of doping was right in 24 of 26 cases. No formation energy was checked against a measurement."], "members": [{"member": "-2%", "HSE06": 0.48, "r²SCAN+rVV10": 0.16, "rev-vdW-DF2": 0.38}, {"member": "0%", "HSE06": -0.07, "r²SCAN+rVV10": -0.37, "rev-vdW-DF2": -0.13}, {"member": "+2%", "HSE06": -0.68, "r²SCAN+rVV10": -0.97, "rev-vdW-DF2": -0.71}, {"member": "+4%", "HSE06": -1.29, "r²SCAN+rVV10": -1.58, "rev-vdW-DF2": -1.29}], "agreement": {"margin": 0.1, "all methods": {"on_each_member's_sign": {"agree": 3, "disagree": 0, "too_close_to_tell": 1}, "on_each_pair's_order": {"agree": 6, "disagree": 0}}, "r²SCAN+rVV10 against HSE06": {"on_each_member's_sign": {"agree": 3, "disagree": 0, "too_close_to_tell": 1}, "on_each_pair's_order": {"agree": 6, "disagree": 0}, "mean_difference": -0.3, "mean_absolute_difference_as_percent_of_the_mean_size": 47.6, "mean_absolute_difference_in_changes_between_members_as_percent_of_their_mean_size": 1.7}, "rev-vdW-DF2 against HSE06": {"on_each_member's_sign": {"agree": 3, "disagree": 0, "too_close_to_tell": 1}, "on_each_pair's_order": {"agree": 6, "disagree": 0}, "mean_difference": -0.0475, "mean_absolute_difference_as_percent_of_the_mean_size": 7.5, "mean_absolute_difference_in_changes_between_members_as_percent_of_their_mean_size": 5.6}}}, {"quantity": "the (+1/0) level, in eV above the middle of each method's own gap", "methods_and_checks": ["Plane-wave DFT, of single defects or pairs in free-standing monolayers, in cells of 72 to 252 sites at Γ, with no spin–orbit coupling. Each charge's lowest shape and spin was searched for, and charged cells are corrected to a lone defect. HSE06, r²SCAN+rVV10 and rev-vdW-DF2 are relaxed on their own lattices. The screened hybrid, whose exact exchange follows the sheet's screening, is a single point on HSE06's structure. X_Y is X on a site of Y, v a vacancy, ad an adatom and i an interstitial. The levels missed their lab check, by about 15% of the gap against 12 that were measured on substrates, and ordered those no better than chance. HSE06's type of doping was right in 24 of 26 cases. No formation energy was checked against a measurement."], "members": [{"member": "-2%", "note": "HSE06's gap is 2.50 eV.", "HSE06": -1.29, "screened hybrid": -1.24, "r²SCAN+rVV10": -1.18, "rev-vdW-DF2": -1.11}, {"member": "0%", "note": "HSE06's gap is 2.22 eV.", "HSE06": -1.12, "screened hybrid": -1.1, "r²SCAN+rVV10": -1.08, "rev-vdW-DF2": -1.1}, {"member": "+2%", "note": "HSE06's gap is 1.75 eV.", "HSE06": -1.04, "screened hybrid": -1.06}, {"member": "+4%", "note": "No such level was found in or near the gap."}], "agreement": {"margin": 0.1, "all methods": {"on_each_member's_sign": {"agree": 3, "disagree": 0}, "on_each_pair's_order": {"agree": 1, "disagree": 0, "too_close_to_tell": 2}}, "screened hybrid against HSE06": {"on_each_member's_sign": {"agree": 3, "disagree": 0}, "on_each_pair's_order": {"agree": 2, "disagree": 0, "too_close_to_tell": 1}, "mean_difference": 0.0167, "mean_absolute_difference_as_percent_of_the_mean_size": 2.6, "mean_absolute_difference_in_changes_between_members_as_percent_of_their_mean_size": 28.0}, "r²SCAN+rVV10 against HSE06": {"on_each_member's_sign": {"agree": 2, "disagree": 0}, "on_each_pair's_order": {"agree": 0, "disagree": 0, "too_close_to_tell": 1}, "mean_difference": 0.075, "mean_absolute_difference_as_percent_of_the_mean_size": 6.2, "mean_absolute_difference_in_changes_between_members_as_percent_of_their_mean_size": 41.2}, "rev-vdW-DF2 against HSE06": {"on_each_member's_sign": {"agree": 2, "disagree": 0}, "on_each_pair's_order": {"agree": 0, "disagree": 0, "too_close_to_tell": 1}, "mean_difference": 0.1, "mean_absolute_difference_as_percent_of_the_mean_size": 8.3, "mean_absolute_difference_in_changes_between_members_as_percent_of_their_mean_size": 94.1}}}, {"quantity": "the (0/-1) level, in eV above the middle of each method's own gap", "methods_and_checks": ["Plane-wave DFT, of single defects or pairs in free-standing monolayers, in cells of 72 to 252 sites at Γ, with no spin–orbit coupling. Each charge's lowest shape and spin was searched for, and charged cells are corrected to a lone defect. HSE06, r²SCAN+rVV10 and rev-vdW-DF2 are relaxed on their own lattices. The screened hybrid, whose exact exchange follows the sheet's screening, is a single point on HSE06's structure. X_Y is X on a site of Y, v a vacancy, ad an adatom and i an interstitial. The levels missed their lab check, by about 15% of the gap against 12 that were measured on substrates, and ordered those no better than chance. HSE06's type of doping was right in 24 of 26 cases. No formation energy was checked against a measurement."], "members": [{"member": "-2%", "note": "HSE06's gap is 2.50 eV.", "HSE06": -0.41, "screened hybrid": -0.37, "r²SCAN+rVV10": -0.32, "rev-vdW-DF2": -0.3}, {"member": "0%", "note": "HSE06's gap is 2.22 eV.", "HSE06": -0.21, "screened hybrid": -0.2, "r²SCAN+rVV10": -0.19, "rev-vdW-DF2": -0.2}, {"member": "+2%", "note": "HSE06's gap is 1.75 eV.", "HSE06": -0.1, "screened hybrid": -0.11, "r²SCAN+rVV10": -0.07, "rev-vdW-DF2": -0.05}, {"member": "+4%", "note": "HSE06's gap is 1.29 eV.", "HSE06": -0.01, "screened hybrid": 0.0, "r²SCAN+rVV10": 0.06, "rev-vdW-DF2": 0.07}], "agreement": {"margin": 0.1, "all methods": {"on_each_member's_sign": {"agree": 2, "disagree": 0, "too_close_to_tell": 2}, "on_each_pair's_order": {"agree": 3, "disagree": 0, "too_close_to_tell": 3}}, "screened hybrid against HSE06": {"on_each_member's_sign": {"agree": 2, "disagree": 0, "too_close_to_tell": 2}, "on_each_pair's_order": {"agree": 4, "disagree": 0, "too_close_to_tell": 2}, "mean_difference": 0.0125, "mean_absolute_difference_as_percent_of_the_mean_size": 9.6, "mean_absolute_difference_in_changes_between_members_as_percent_of_their_mean_size": 11.5}, "r²SCAN+rVV10 against HSE06": {"on_each_member's_sign": {"agree": 2, "disagree": 0, "too_close_to_tell": 2}, "on_each_pair's_order": {"agree": 5, "disagree": 0, "too_close_to_tell": 1}, "mean_difference": 0.0525, "mean_absolute_difference_as_percent_of_the_mean_size": 28.8, "mean_absolute_difference_in_changes_between_members_as_percent_of_their_mean_size": 19.1}, "rev-vdW-DF2 against HSE06": {"on_each_member's_sign": {"agree": 2, "disagree": 0, "too_close_to_tell": 2}, "on_each_pair's_order": {"agree": 4, "disagree": 0, "too_close_to_tell": 2}, "mean_difference": 0.0625, "mean_absolute_difference_as_percent_of_the_mean_size": 34.2, "mean_absolute_difference_in_changes_between_members_as_percent_of_their_mean_size": 25.2}}}]}